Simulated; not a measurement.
{"formula": "InPSe2S2", "space_group": "C2", "property": "effective masses", "method": {"name": "r²SCAN+rVV10 without spin–orbit coupling or phonons, as the bare bands' conductivity masses, averaged over each edge's carriers at 300 K", "program": "The DFT code and BoltzTraP2 26.3.1", "known_error": "In our tests against HSE06 with spin–orbit coupling, r²SCAN's mean masses were 8% off for the electrons of 12 semiconductors and 13% off for the holes of nine, which were mostly too light."}, "notes": ["A carrier's mass is the harmonic mean over directions.", "The distance to the next band is the least at one k-point, among the states within 0.1 eV of the edge.", "Coordinates of k are in the reciprocal axes of the conventional cell.", "The remaining notes are on the crystal's structure and ground state.", "The gap in r²SCAN+rVV10 is typically 20 to 30% too narrow, by our tests."], "structure": {"cell": {"a": 8.134, "b": 9.265, "c": 5.73, "beta": 133.88}, "sites": [["In", "2a", 0, 0, 0], ["P", "2b", 0, 0.2454, 0.5], ["Se", "4c", 0.1996, 0.3735, 0.4427], ["S", "4c", 0.2303, 0.1308, 0.9217]], "relaxed_in": "r²SCAN+rVV10", "starting_structure": "a calculated one from the Open Quantum Materials Database"}, "values": {"electron_mass_mₑ": 0.89, "electron_masses_by_direction_mₑ": {"along b": 0.7, "at 22° from a": 0.97, "at 22° from the normal to the ab plane": 1.1}, "electron_density_of_states_mass_mₑ": 0.9, "effective_density_of_conduction_states_at_300_K_per_cm3": 2.1e+19, "conduction_bottom_at": "zone-boundary point k = (0, 1, 0)", "distance_to_the_next_conduction_band_eV": 0.65, "hole_mass_mₑ": 0.8, "hole_masses_by_direction_mₑ": {"at 14° from c": 0.7, "along b": 0.71, "at 14° from the normal to the bc plane": 1.1}, "hole_density_of_states_mass_mₑ": 0.75, "effective_density_of_valence_states_at_300_K_per_cm3": 1.6e+19, "valence_top_at": "zone-boundary point k = (0, 0, 0.5)", "distance_to_the_next_valence_band_eV": 0.59}, "ground_state": {"method": "r²SCAN+rVV10", "program": "dft", "energy_above_hull_meV_per_atom": 26, "magnetic_order": "none"}, "run_times": {"this_property": ["r²SCAN+rVV10 single point with band energies (6 atoms, 60 k-points, bands at 100 k-points): 10 s on 4 vCPUs (AMD EPYC).", "r²SCAN+rVV10 single point with band energies, 4 runs (6 atoms, 60 k-points): from 8 s (bands at 320 k-points) to 13 s (bands at 255 k-points) on 16 vCPUs (AMD EPYC), summing to 43 s.", "BoltzTraP2, band interpolation and Boltzmann transport (6 atoms, 2 bands, 602 irreducible k-points): 6 s on 4 vCPUs (Intel Xeon).", "Together these used 13 vCPU-minutes."]}}